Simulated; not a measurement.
{"formula": "Mn4Sb3Te", "space_group": "P-6m2", "property": "magnetic ground state among collinear orders", "method": {"name": "r²SCAN", "program": "dft", "known_error": "On metals of V to Ni other than oxides and halides in our tests, it told rightly whether a magnet has a net moment or is an antiferromagnet in 82 of 96, made strong magnets' net moments 14% too large on average, and gave moments to 13 of 22 that have no magnetic order. Its competing phases and elements may have used any of our builds. Put on one zero, their energies agreed within 0.13 meV per atom in nine of ten, but about one magnetic run in fifty ended in another state."}, "notes": ["The moments are spins alone, and a site's is that within a sphere whose radius is about 0.4 of its atom's shortest bond.", "A label such as Mn1 counts that element's sites, in the structure's order.", "The values with spin–orbit coupling rest on a further run, with no atom moved and the spins started along c. All the others leave it out.", "Plain r²SCAN's moments in the antiferromagnetic metals that we tested were about right where the measured ones are large, but 1 to 2 μB too high where those are about 2 μB or less. Plain r²SCAN also gives moments, small or large, to many metals that have no magnetic order.", "r²SCAN's large moments on Mn made several metals' volumes over 5% too large in our tests."], "caution": "Some of these results are doubtful; see the notes after them.", "structure": {"cell": {"a": 4.143, "c": 12.137}, "sites": [["Mn", "2g", 0, 0, 0.1209], ["Mn", "2g", 0, 0, 0.3679], ["Sb", "1c", "1/3", "2/3", 0], ["Sb", "2i", "2/3", "1/3", 0.2359], ["Te", "1d", "1/3", "2/3", 0.5]], "relaxed_in": "r²SCAN", "starting_structure": "a calculated one, made by putting other elements into a structure from the Materials Project or the Crystallography Open Database and relaxing it with the learned potential PET-OMat"}, "values": {"magnetic_order": "antiferromagnetic", "kind_of_order_is_decided_in_this_method": false, "net_moment_μB_per_formula_unit": 0.0, "site_moments_μB": {"Mn1": [3.89, -3.89], "Mn2": [4.22, -4.22], "Sb1": [0.19, -0.19], "Sb2": [0.13, -0.13]}, "with_spin_orbit": {"sizes_of_spin_moments_μB": {"Mn": {"from": 3.9, "to": 4.22}, "Sb": 0.14}}, "without_it_on_the_same_k_points": {"sizes_of_spin_moments_μB": {"Mn": {"from": 3.89, "to": 4.22}, "Sb": 0.15}}, "list_of_orders": [{"order": "the ground state's order (spins opposed in none of the Mn1–Mn1 pairs at 2.91 Å, none of the Mn1–Mn2 pairs at 2.95 Å, all of the Mn2–Mn2 pairs at 3.19 Å and all at 5.24 Å)", "energy_meV_per_magnetic_atom": -0.3}, {"order": "parallel spins", "energy_meV_per_magnetic_atom": 0}, {"order": "spins opposed in none of the Mn1–Mn1 pairs at 2.91 Å, half of the Mn1–Mn2 pairs at 2.95 Å, all of the Mn2–Mn2 pairs at 3.19 Å and all at 5.24 Å", "energy_meV_per_magnetic_atom": 11.6}, {"order": "spins opposed in all of the Mn1–Mn1 pairs at 2.91 Å, all of the Mn1–Mn2 pairs at 2.95 Å, all of the Mn2–Mn2 pairs at 3.19 Å and 1/3 at 5.24 Å", "energy_meV_per_magnetic_atom": 48}]}, "ground_state": {"method": "r²SCAN", "program": "dft", "energy_above_hull_meV_per_atom": 49}, "notes_on_the_results": {"notes": ["By their coarse meshes of k-points, the list's energies can be several meV off.", "The magnetic order is undecided, since the lowest states are too close to rank with confidence. One of them has a net moment of 16.1 μB per formula unit, and the values are for another. Spins are parallel out to 3.00 Å, and opposed in all of the Mn2–Mn2 pairs at 3.21 Å and in none of the Mn1–Mn1 pairs at 4.14 Å.", "This is the lowest state found from 24 collinear starts. The list's distances and energies, per Mn, are from rougher runs with fewer k-points, on the structure relaxed from parallel spins. With the two compared states relaxed and with the full k-points, this state lies 1.5 meV per Mn below parallel spins. The list leaves out further states, from +27 up."]}}